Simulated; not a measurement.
{"formula": "TiZn2Al", "space_group": "P4/mmm", "property": "electric field gradients and quadrupole couplings", "method": {"name": "r²SCAN", "program": "dft", "known_error": "In our tests on 74 crystals, 83 quadrupole couplings of various elements lay typically 10% from the measured ones, and within 25% four times in five, though small ones can be far off."}, "notes": ["The gradients are for atoms at rest. Vzz is the tensor's principal value of largest size. A coupling is the size of eQVzz/h, for the isotope's tabulated quadrupole moment Q (Stone, IAEA, INDC(NDS)-0833, 2021)."], "caution": "Some of these results are doubtful; see the notes after them.", "structure": {"cell": {"a": 3.869, "c": 3.941}, "sites": [["Ti", "1a", 0, 0, 0], ["Zn", "2e", 0, 0.5, 0.5], ["Al", "1c", 0.5, 0.5, 0]], "relaxed_in": "r²SCAN", "starting_structure": "a calculated one from the Alexandria database"}, "values": {"sites": {"Ti": {"Vzz_1e21_V_per_m2": 0.29, "asymmetry": 0.0, "isotope": "49Ti", "quadrupole_coupling_size_MHz": 1.7, "highest_NQR_line_MHz": 0.365}, "Zn": {"Vzz_1e21_V_per_m2": 4.39, "asymmetry": 0.28, "isotope": "67Zn", "quadrupole_coupling_size_MHz": 12.9, "highest_NQR_line_MHz": 3.82}, "Al": {"Vzz_1e21_V_per_m2": 2.66, "asymmetry": 0.0, "Vzz_axis": "along c", "isotope": "27Al", "quadrupole_coupling_size_MHz": 9.42, "highest_NQR_line_MHz": 2.83}}}, "ground_state": {"method": "r²SCAN", "program": "dft", "energy_above_hull_meV_per_atom": 0, "magnetic_order": "none"}, "notes_on_the_results": {"notes": ["By Löwdin's projections, Al's p orbital along the axis of Vzz holds 0.96 electrons, and the two across it 1.03 each on average. These counts move charge from anions to cations, so they compare only between sites with like neighbours, and to about 0.03 electron. In our tests an imbalance of under 0.2 electron followed the gradient poorly.", "At Ti and Zn, a coarser mesh of k-points may change the gradient by up to a quarter, or by 0.04 × 10²¹ V/m² where it is small."]}, "run_times": {"this_property": ["r²SCAN single point with electric field gradients (4 atoms, 16,758 k-points): 13 s on 16 vCPUs (AMD EPYC).", "r²SCAN single point with electric field gradients (4 atoms, 6,300 k-points): 18 s on 4 vCPUs (AMD EPYC).", "r²SCAN single point (4 atoms, 3,456 k-points): 14 s on 4 vCPUs (AMD EPYC).", "Together these used 5.6 vCPU-minutes."]}}